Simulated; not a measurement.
{"material": "amorphous SiO₂/largely crystalline HfO₂ with an oxide layer of 75% Mg and 25% La", "family": "dipole layers between amorphous silica and largely crystalline hafnia", "design": {"dopant": "La", "codopant": "Mg", "share": 75}, "added_cations_1e14_per_cm2": {"La": 1.81, "Mg": 5.44}, "method": "Learned potentials made this structure. NEP89 quenched the two films, and PET-MAD relaxed them, and then, with every mass set to 25 u, melted the middle of the stack at 5000 K, held it at 3200 K for 4.5 ps, cooled it to 1400 K in 9 ps and then to 100 K, and relaxed it. r²SCAN at 500 eV (PAW, Γ point, dipole correction) then relaxed it for up to 12 steps, towards 0.12 eV/Å. Atoms tagged 0 stayed where the potentials put them, and those tagged 2 moved as one body. The undoped stacks' and crystalline oxides' values were calculated beforehand in the DFT code, with the same PAW files. A threshold shift is the vacuum step of a blank, which is the same stack with a layer of HfO₂, less this stack's.", "check_against_measurements": "This method missed its check: for six elements, differences between mean shifts were 0.32 V off, where 0.25 was allowed and predicting no change gives 0.44. That supports a large change's direction, and not its size. The other quantities are unchecked.", "limits": "There is no silicon channel, gate metal or fixed charge, and the layer was put at the interface by hand. The potentials have no explicit long-range electrostatics. PET-MAD's energies favour large dipoles more than r²SCAN's do, so it probably exaggerates differences between layers. The slab's free faces can set its gap. The melt's height is fixed by an assumed volume for each oxide, which the added thickness mostly repeats.", "note": "This is one small glass. Its step scatters from glass to glass by 0.6 to 1.2 V, depending on the layer, so only the mean of many is a prediction. A state's shares are as the DFT code divides it among the atoms, and another division would give other shares.", "zero_of_the_shifts": "The blank only adds HfO₂ to HfO₂, which should shift nothing, yet its vacuum step lies 0.26 ± 0.05 V from that of the stack with no layer, for an unknown cause. So the zero of these shifts is unsure by about that much, and those from the blank were mostly more negative than the measured ones.", "threshold_shift_of_all_cells_V": {"mean": -0.414, "standard_error": 0.083, "cells": 127, "mean_from_the_stack_with_no_layer": -0.152}, "r2SCAN": {"vacuum_step_hafnia_less_silica_eV": -1.8, "slab_gap_eV": 3.999, "highest_filled_state_shares": {"Si": 0.03, "O": 0.93, "Hf": 0.0, "La": 0.03, "Mg": 0.01}, "lowest_empty_state_shares": {"Si": 0.0, "O": 0.4, "Hf": 0.59, "La": 0.01, "Mg": 0.0}, "threshold_shift_V": 0.327, "largest_force_left_eV_per_angstrom": 1.589, "dopants": {"La": {"effective_coordination_number": 4.41, "oxygen_bond_angstrom": 2.36, "share_of_its_oxygens_on_Si": 0.33, "share_of_its_oxygens_on_Hf": 0.67}, "Mg": {"effective_coordination_number": 4.14, "oxygen_bond_angstrom": 1.992, "share_of_its_oxygens_on_Si": 0.5, "share_of_its_oxygens_on_Hf": 0.55}}, "Si_O_Si_bridges": 43, "oxygens_on_one_Si": 11, "O_O_bonds": 0}, "structure_from_the_learned_potentials": {"cell_angstrom": [10.5, 10.5, 28.0], "elements": "Si Si O O O O O Si O O Si O O O Si O O O Si O O Si Si O O O O Si O O O O Si O Si O Si O Si O O O O O Si O Si Si Si O O Si Si O O O O O O Si O O O O O Si O Si Si O Si O O O O Hf O Hf Hf Hf O O O O O O Hf Hf Hf O O O Hf Hf Hf O O O O O Hf O O O O Hf Hf O O Hf O Hf O O O Hf Hf O O O Hf Hf O O Hf O Hf Hf O Hf O Hf O O O O O O O O O O O O La O O O Mg O Mg Mg O Mg O O Mg La O O Mg", "tags": "00011101010000001100100100011011000111101101111110000000010110110001011022212212211211211212211211212222111122221212121212111122212211111111222211111111111111111", "positions_angstrom": [[7.484, 8.54, 5.989], [7.099, 0.85, 5.978], [1.597, 6.34, 5.647], [4.85, 1.084, 12.58], [6.49, 2.789, 11.442], [6.763, 0.112, 9.426], [4.735, 9.194, 8.656], [1.909, 8.016, 14.035], [6.748, 2.186, 5.112], [8.363, 0.777, 11.474], [2.865, 2.581, 6.114], [6.34, 3.605, 7.222], [8.898, 7.745, 6.036], [1.711, 3.65, 5.678], [1.023, 4.974, 6.289], [5.766, 0.5, 6.878], [3.491, 7.977, 14.211], [7.955, 4.741, 11.848], [5.43, 6.338, 5.753], [4.28, 2.982, 5.474], [8.042, 3.207, 9.618], [6.027, 9.98, 8.128], [9.657, 0.68, 7.808], [6.134, 4.61, 16.905], [5.428, 6.012, 7.368], [2.886, 7.628, 7.604], [1.308, 4.886, 7.891], [1.21, 2.574, 11.534], [1.252, 6.491, 10.196], [9.919, 5.189, 6.097], [4.42, 1.948, 10.005], [1.598, 8.058, 12.375], [6.574, 5.019, 8.005], [10.076, 2.051, 8.602], [5.82, 3.424, 5.681], [1.476, 1.533, 12.689], [4.958, 2.28, 11.512], [10.113, 2.738, 11.178], [2.228, 7.431, 11.058], [6.456, 7.503, 5.323], [3.244, 4.305, 9.74], [10.023, 4.712, 9.548], [7.07, 8.876, 7.538], [3.384, 6.268, 11.564], [7.144, 4.094, 10.654], [6.269, 4.966, 9.611], [3.132, 4.637, 11.339], [4.85, 0.961, 14.261], [8.13, 10.188, 10.259], [3.097, 2.569, 7.714], [2.08, 8.963, 5.518], [1.762, 10.338, 6.348], [2.645, 7.499, 5.999], [8.332, 1.097, 6.998], [2.472, 10.2, 7.792], [7.482, 9.965, 5.178], [10.321, 6.966, 8.048], [2.726, 8.594, 10.056], [4.007, 6.961, 5.31], [0.527, 5.813, 8.957], [1.114, 9.351, 14.632], [2.395, 1.121, 5.594], [9.305, 10.185, 9.062], [1.868, 2.135, 10.108], [0.201, 0.15, 6.678], [9.241, 6.435, 6.926], [7.943, 5.784, 7.618], [9.635, 3.162, 9.644], [3.154, 8.936, 8.526], [7.964, 8.862, 11.157], [3.155, 2.726, 9.304], [5.884, 4.93, 5.025], [5.563, 4.115, 20.958], [5.565, 7.615, 20.952], [8.091, 0.622, 21.152], [0.356, 7.568, 18.789], [8.088, 7.62, 21.149], [4.307, 0.615, 22.535], [7.71, 0.593, 18.534], [9.556, 4.117, 22.547], [2.837, 7.612, 21.142], [8.768, 8.662, 15.02], [0.695, 2.94, 15.092], [0.316, 0.628, 20.954], [9.48, 9.817, 18.376], [1.571, 6.016, 19.285], [4.308, 4.113, 22.541], [9.861, 9.826, 16.224], [9.278, 2.539, 15.651], [5.596, 2.367, 22.915], [9.38, 6.103, 18.494], [0.312, 4.115, 20.964], [9.557, 7.618, 22.536], [7.78, 5.847, 17.096], [9.883, 4.022, 18.811], [3.157, 2.361, 22.97], [1.502, 9.382, 19.308], [1.748, 2.308, 19.333], [0.348, 9.37, 22.898], [6.818, 9.373, 19.385], [1.725, 9.366, 21.431], [0.314, 7.614, 20.954], [2.841, 0.618, 21.145], [3.158, 9.363, 22.956], [5.876, 5.536, 14.196], [0.534, 0.711, 18.806], [5.765, 4.059, 18.82], [4.161, 2.935, 18.594], [8.407, 5.873, 22.969], [9.56, 0.619, 22.539], [5.567, 0.625, 20.956], [1.721, 2.365, 21.444], [3.344, 4.835, 14.073], [5.596, 9.366, 22.903], [1.165, 6.635, 14.558], [6.973, 5.868, 21.441], [1.397, 1.005, 14.617], [8.088, 4.118, 21.161], [6.835, 2.359, 19.337], [3.158, 5.868, 22.967], [5.442, 7.454, 18.815], [6.975, 9.37, 21.439], [0.172, 7.988, 16.892], [8.265, 3.12, 14.124], [4.8, 4.23, 15.263], [9.782, 0.731, 14.558], [4.305, 7.612, 22.531], [1.72, 5.862, 21.443], [8.409, 9.369, 22.967], [2.673, 4.336, 18.431], [0.347, 5.87, 22.915], [6.972, 2.369, 21.446], [8.481, 0.886, 16.65], [3.359, 0.772, 14.854], [3.188, 4.494, 16.564], [5.845, 10.215, 14.613], [6.872, 5.794, 19.275], [6.587, 7.519, 17.128], [4.349, 8.829, 17.962], [9.479, 2.002, 18.981], [8.409, 2.368, 22.975], [5.596, 5.867, 22.907], [0.348, 2.365, 22.918], [2.837, 4.114, 21.158], [7.882, 9.779, 13.275], [6.009, 0.465, 17.469], [1.691, 4.105, 11.863], [8.608, 5.83, 15.322], [1.741, 4.736, 15.145], [0.823, 4.115, 17.599], [4.295, 6.424, 13.483], [7.682, 5.012, 13.782], [5.354, 2.409, 14.786], [5.679, 9.282, 16.406], [4.254, 3.67, 11.986], [8.637, 3.835, 17.233], [8.435, 2.525, 12.294], [4.254, 0.52, 18.811], [4.303, 5.676, 18.849], [0.919, 0.642, 16.799], [9.974, 7.134, 15.235]]}, "structure_after_r2SCAN": {"cell_angstrom": [10.5, 10.5, 28.0], "elements": "Si Si O O O O O Si O O Si O O O Si O O O Si O O Si Si O O O O Si O O O O Si O Si O Si O Si O O O O O Si O Si Si Si O O Si Si O O O O O O Si O O O O O Si O Si Si O Si O O O O Hf O Hf Hf Hf O O O O O O Hf Hf Hf O O O Hf Hf Hf O O O O O Hf O O O O Hf Hf O O Hf O Hf O O O Hf Hf O O O Hf Hf O O Hf O Hf Hf O Hf O Hf O O O O O O O O O O O O La O O O Mg O Mg Mg O Mg O O Mg La O O Mg", "tags": "00011101010000001100100100011011000111101101111110000000010110110001011022212212211211211212211211212222111122221212121212111122212211111111222211111111111111111", "positions_angstrom": [[7.484, 8.54, 5.989], [7.099, 0.85, 5.978], [1.597, 6.34, 5.647], [4.9, 0.647, 12.3], [6.412, 2.615, 11.32], [6.78, 0.155, 9.378], [4.735, 9.194, 8.656], [1.659, 7.728, 14.013], [6.748, 2.186, 5.112], [8.363, 0.594, 11.404], [2.865, 2.581, 6.114], [6.34, 3.605, 7.222], [8.898, 7.745, 6.036], [1.711, 3.65, 5.678], [1.023, 4.974, 6.289], [5.766, 0.5, 6.878], [3.206, 7.675, 14.568], [7.903, 4.536, 11.771], [5.43, 6.338, 5.753], [4.28, 2.982, 5.474], [7.979, 3.131, 9.496], [6.027, 9.98, 8.128], [9.657, 0.68, 7.808], [5.554, 4.122, 16.476], [5.428, 6.012, 7.368], [2.886, 7.628, 7.604], [1.308, 4.886, 7.891], [1.092, 2.336, 11.402], [1.235, 6.419, 10.224], [9.919, 5.189, 6.097], [4.358, 1.782, 9.875], [1.748, 7.958, 12.354], [6.574, 5.019, 8.005], [10.076, 2.051, 8.602], [5.82, 3.424, 5.681], [1.264, 1.057, 12.338], [4.931, 1.965, 11.375], [10.012, 2.667, 11.101], [2.314, 7.305, 11.01], [6.456, 7.503, 5.323], [3.228, 4.161, 10.076], [9.96, 4.712, 9.521], [7.07, 8.876, 7.538], [3.433, 6.161, 11.516], [7.066, 3.94, 10.569], [6.231, 4.92, 9.597], [3.109, 4.419, 11.78], [4.598, 0.523, 13.963], [8.131, 10.09, 10.138], [3.097, 2.569, 7.714], [2.08, 8.963, 5.518], [1.762, 10.338, 6.348], [2.645, 7.499, 5.999], [8.332, 1.097, 6.998], [2.472, 10.2, 7.792], [7.482, 9.965, 5.178], [10.321, 6.966, 8.048], [2.729, 8.529, 10.04], [4.007, 6.961, 5.31], [0.505, 5.796, 8.96], [0.801, 9.015, 14.569], [2.395, 1.121, 5.594], [9.338, 10.122, 9.003], [1.782, 2.059, 9.972], [0.201, 0.15, 6.678], [9.241, 6.435, 6.926], [7.943, 5.784, 7.618], [9.568, 3.167, 9.591], [3.154, 8.936, 8.526], [7.854, 8.706, 10.901], [3.118, 2.712, 9.319], [5.884, 4.93, 5.025], [4.902, 3.648, 20.565], [4.904, 7.149, 20.558], [7.429, 0.155, 20.759], [-0.207, 7.093, 18.421], [7.426, 7.153, 20.756], [3.645, 0.148, 22.142], [7.116, 0.162, 17.994], [8.895, 3.651, 22.154], [2.175, 7.145, 20.749], [8.461, 8.295, 14.595], [0.446, 2.572, 14.561], [-0.346, 0.161, 20.561], [8.875, 9.424, 17.931], [0.9, 5.412, 18.835], [3.646, 3.646, 22.148], [9.464, 9.464, 15.832], [9.115, 2.22, 15.521], [4.935, 1.9, 22.522], [8.803, 5.667, 18.209], [-0.349, 3.649, 20.571], [8.895, 7.152, 22.143], [7.238, 5.38, 16.826], [9.444, 3.582, 18.475], [2.496, 1.894, 22.577], [0.847, 8.932, 18.939], [0.984, 1.996, 18.943], [-0.313, 8.903, 22.505], [6.13, 8.919, 18.969], [1.063, 8.899, 21.038], [-0.347, 7.147, 20.56], [2.179, 0.152, 20.752], [2.496, 8.896, 22.563], [5.595, 5.192, 13.906], [-0.1, 0.294, 18.466], [5.11, 3.595, 18.402], [3.478, 2.491, 18.05], [7.745, 5.407, 22.576], [8.898, 0.152, 22.145], [4.906, 0.159, 20.563], [1.059, 1.899, 21.051], [3.08, 4.805, 13.43], [4.934, 8.9, 22.51], [0.829, 6.319, 14.241], [6.311, 5.401, 21.047], [1.074, 0.65, 14.254], [7.426, 3.652, 20.768], [6.102, 1.827, 18.897], [2.496, 5.401, 22.573], [4.853, 7.051, 18.394], [6.314, 8.903, 21.046], [-0.306, 7.594, 16.566], [8.081, 2.855, 14.038], [4.442, 3.808, 14.751], [9.482, 0.397, 14.23], [3.644, 7.146, 22.137], [1.059, 5.396, 21.05], [7.748, 8.902, 22.574], [2.095, 3.902, 17.732], [-0.315, 5.403, 22.522], [6.311, 1.902, 21.053], [8.028, 0.544, 16.195], [3.062, 0.373, 14.442], [2.701, 4.04, 15.849], [5.456, 9.692, 14.277], [6.216, 5.319, 18.882], [5.953, 7.014, 16.73], [3.672, 8.354, 17.577], [8.843, 1.583, 18.595], [7.747, 1.901, 22.581], [4.935, 5.4, 22.514], [-0.313, 1.898, 22.524], [2.175, 3.648, 20.765], [7.529, 9.557, 13.004], [5.437, -0.085, 16.948], [1.577, 3.787, 12.032], [8.233, 5.502, 15.162], [1.372, 4.379, 14.336], [0.161, 3.558, 16.974], [4.187, 6.455, 13.408], [7.426, 4.671, 13.632], [5.088, 1.955, 14.553], [4.809, 8.676, 15.864], [4.129, 3.132, 12.171], [8.046, 3.434, 17.003], [8.411, 2.31, 12.227], [3.784, 0.058, 18.39], [3.657, 5.198, 18.31], [0.387, 0.42, 16.489], [9.599, 6.751, 14.914]]}, "run_times": ["melt and quench of 2 cells with the learned potential PET-MAD, 64 runs (161 atoms): 1,964 to 5,217 s each on 4 vCPUs (AMD EPYC, Intel Xeon).", "r²SCAN relaxation, 127 runs (161 atoms): 102 to 968 s each on 16 vCPUs (AMD EPYC, Intel Xeon).", "HSE06 single point, 4 runs (161 atoms): 380 to 702 s each on 16 vCPUs (AMD EPYC, Intel Xeon)."]}